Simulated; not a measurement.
{"formula": "LiNb6Cl19", "space_group": "Pmma", "property": "point defect", "of": {"defect": "F on Cl's site", "site": ["Cl", "2f", 0.25, 0.5, 0.5806]}, "method": {"name": "DD-RSH-CAM supercell at one k-point, with the atoms held where r²SCAN+rVV10 left them after a search in PBEsol, and corrected for its size", "program": "VASP 6.6.1, with our DFT code for the band gap and the permittivities, and pydefect 0.10.1 for the correction"}, "notes": ["VASP then ran DD-RSH-CAM on one of the defect's structures and on the perfect cell, with the atoms held. Those are the states that were stable in r²SCAN or might become so, and the hybrid hasn't tested any other charge. The valence-band top is the perfect cell's highest level, moved by r²SCAN's step from its k-point to the true top, and the gap of 2.6 eV is DD-RSH-CAM's by our DFT code. DD-RSH-CAM's share of exact exchange falls from 100% at short range to 22% at long range, which is the inverse of the crystal's electronic permittivity, and is half way between at 0.4 Å. Where a band edge is made of d levels whose shell isn't full, DD-RSH-CAM's gap can be far too wide: by 1 to 3 eV in the monoxides from MnO to NiO (Liu et al., 2020, J. Phys.: Condens. Matter 32, 015502). In our tests it is 0.7 eV too wide in TiO₂, whose shell is empty, and in LiCoO₂, whose cobalt has no moment, it is 6.5 eV where HSE06 gives 4.2.", "The exact exchange is cut off at 8.3 Å, the radius of a sphere of the supercell's volume, but the nearest images lie only 9.3 Å apart. A bond's or an ion's electrons spread over an Å or two, so they partly exchange with their own copies, which lowers the valence band, and can put a level in DD-RSH-CAM too high in the gap by perhaps 0.2 eV.", "An electron that might trap itself beside it wasn't sought."], "caution": "Some of these results are doubtful; see the notes after them.", "values": {"stable_charges": null, "transition_levels": null}, "structure": {"cell": {"a": 28.051, "b": 6.772, "c": 6.411}, "sites": [["Li", "2a", 0, 0, 0], ["Nb", "4j", 0.1893, 0.5, 0.2832], ["Nb", "8l", 0.1057, 0.2879, 0.1561], ["Cl", "2f", 0.25, 0.5, 0.5806], ["Cl", "4i", 0.0557, 0, 0.3099], ["Cl", "4i", 0.1534, 0, 0.0119], ["Cl", "4j", 0.0505, 0.5, 0.3373], ["Cl", "4j", 0.1547, 0.5, 0.9345], ["Cl", "4k", 0.25, 0.2619, 0.1356], ["Cl", "8l", 0.0552, 0.2539, 0.8573], ["Cl", "8l", 0.1507, 0.2456, 0.4795]], "relaxed_in": "r²SCAN+rVV10", "starting_structure": "a measured one from the Crystallography Open Database"}, "ground_state": {"method": "r²SCAN+rVV10", "program": "our DFT code", "energy_above_hull_meV_per_atom": 0, "magnetic_order": "none"}, "notes_on_the_results": {"notes": ["Charges from +2 to −2 were calculated, in a supercell of 104 atoms whose images lie 9.3 Å apart. There, at one mean-value k-point, away from Γ, VASP relaxed 16 defect structures with PBEsol, and then, with r²SCAN+rVV10, the best at each charge that the defect held. A relaxation stops, often at its first step in the second functional, once it is predicted to gain under 4 meV more in the first or 8 meV in the second, and that gain is counted. One that runs out of steps may have up to 50 meV left. The size correction (after Kumagai and Oba) uses a static permittivity of 4.1 to 7.5 by axis. Of three sites it is on the one that is lowest at a charge of 0, by 0.15 and 0.58 eV in PBEsol. Its other charges were started only there, and on another site its levels may differ. Of the eight sites that Cl has, only three were calculated.", "Its levels in DD-RSH-CAM aren't settled, since the exact exchange reaches too far for a supercell of this shape.", "Counting from the valence-band top, the study from r²SCAN+rVV10's energies, in HSE06's gap of 1.7 eV, has no level in the gap.", "These further numbers aren't settled. DD-RSH-CAM has only a state at a charge of 0, and so no level.", "The remaining notes are on the crystal's structure and ground state.", "At its size, the gap in r²SCAN+rVV10 is typically 20 to 40% too narrow, by our tests, and can be under half the real one."], "on_the_method": {"known_error": "This sort of defect wasn't checked systematically, but donors' levels deeper than 0.1 eV were 0.4 eV from measured ones on average, and anion vacancies' 0.2 eV."}}, "run_times": {"this_property": ["Our DFT code, r²SCAN DFPT permittivity and Born charges with their ground state (52 atoms, 24 k-points, further k-points of its own for the field's response): 2.6 min on 16 vCPUs (Intel Xeon 6975P-C).", "Our DFT code, RPA@r²SCAN dielectric matrix at one q-point with its ground state (52 atoms, 2 k-points, 5,080 empty bands, 100 eV screening cutoff): 30 min on 16 vCPUs (Intel Xeon).", "Our DFT code, DD-RSH-CAM single point (52 atoms, 9 k-points): 6.4 min on 32 vCPUs (Intel Xeon).", "Our DFT code, DD-RSH-CAM's screened stand-in single point with band energies (52 atoms, 9 k-points, bands at 2 k-points): 11 min on 32 vCPUs (Intel Xeon).", "Our DFT code, r²SCAN single point, 2 runs (52 atoms): 12 s (12 k-points) and 36 s (32 k-points) on 16 vCPUs (AMD EPYC).", "Our DFT code, r²SCAN single point with band energies, 4 runs (52 atoms): from 22 s (25 k-points, bands at 4 k-points) to 43 s (24 k-points, bands at 62 k-points) on 16 vCPUs, summing to 2.3 min.", "Our DFT code, HSE06 single point with band energies (52 atoms, 9 k-points, bands at 2 k-points): 10 min on 32 vCPUs (Intel Xeon).", "Our DFT code, r²SCAN DFPT Γ-point phonons, permittivity and Born charges with their ground state (52 atoms, 24 k-points, further k-points of its own for the field's response): 15 min on 16 vCPUs (Intel Xeon).", "pydefect, finite-size charge corrections, 11 runs: 2 to 4 s each on 4 vCPUs (AMD EPYC), summing to 36 s.", "Its runs, timed or not, include those on the perfect crystal, and the semilocal search for the defect's structures."]}}